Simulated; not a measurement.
{"formula": "GeO2", "space_group": "Ama2", "property": "relaxed structure and formation energy", "method": {"name": "r²SCAN", "program": "dft", "known_error": "On oxides and halides in our tests, it missed measured formation enthalpies by 0.07 eV per atom and volumes by 1% on average. Its competing phases and elements may have used any of our builds. Put on one zero, their energies agreed within 0.13 meV per atom in nine of ten, but about one magnetic run in fifty ended in another state."}, "notes": ["A learned potential took the relaxation's first steps, and DFT finished it. No distortion of lower symmetry was looked for, except any that an order of spins or orbitals brings, so the crystal may be unstable against one.", "The hull is built from a list of measured and predicted phases of these elements, in the same method. Most of those were relaxed by a learned potential and then loosely by DFT, which in a few left the potential's cell as it was.", "A label such as O1 counts that element's sites, in the structure's order.", "The formation energy is relative to diamond Ge and O₂ molecules.", "The gap in r²SCAN is typically 20 to 30% too narrow, by our tests."], "structure": {"cell": {"a": 8.597, "b": 8.957, "c": 5.077}, "sites": [["Ge", "8c", 0.0637, 0.1642, 0], ["O", "4a", 0, 0, 0.1516], ["O", "4b", 0.25, 0.1524, 0.8664], ["O", "8c", 0.0639, 0.3032, 0.2396]], "relaxed_in": "r²SCAN", "before_relaxation": {"source": "a calculated one from the Alexandria database", "space_group": "Ama2", "cell": {"a": 8.686, "b": 9.085, "c": 5.152}, "sites": [["Ge", "8c", 0.0636, 0.1644, 0], ["O", "4a", 0, 0, 0.1497], ["O", "4b", 0.25, 0.1528, 0.8662], ["O", "8c", 0.0642, 0.3023, 0.2404]]}}, "values": {"formation_energy_eV_per_atom": -1.738, "energy_above_hull_meV_per_atom": 80, "cohesive_energy_eV_per_atom": 4.92, "band_gap_eV": 4.48, "gap_is_direct": false, "least_direct_gap_eV": 4.58, "density_g_per_cm3": 3.56, "volume_Å3_per_atom": 16.29, "magnetic_order": "none", "dimensions_of_bonding": 3, "is_polar": true, "nearest_neighbours_Å": {"Ge–O": 1.74}, "neighbours": {"Ge": "4 O (3 at 1.74 and 1 at 1.75 Å) [GeO₄ tetrahedron, angles 106 to 114°]", "O1": "2 Ge at 1.75 Å (128° apart)", "O2": "2 Ge at 1.74 Å (134° apart)", "O3": "2 Ge at 1.74 Å (130° apart)"}, "shortest_distances_of_other_pairs_Å": {"Ge–Ge": 3.14}, "lowest_mixture_of_other_formulas": [{"formula": "Ge7O16", "space_group": "P-43m", "share_of_atoms": 0.697, "formation_energy_eV_per_atom": -1.255, "structure_is_from": "the Materials Project"}, {"formula": "Ge2O3", "space_group": "R-3", "share_of_atoms": 0.303, "formation_energy_eV_per_atom": -1.557, "structure_is_from": "OQMD"}], "energy_above_that_mixture_meV_per_atom": -391}, "measured": ["Measured on GeO2 (rutile, P42/mnm): band gap 4.6 eV.", "Measured on GeO2 (rutile, P42/mnm): band gap 4.68 eV.", "Measured on GeO2 (rutile, P42/mnm): band gap 4.68 eV (10 K, optical absorption).", "Measured on GeO2 (phase not stated): cohesive energy 5.01 eV per atom (heats of formation).", "Measured on GeO2 (phase not stated): density 4.28 g/cm³.", "Measured on GeO2 (amorphous): density 3.647 g/cm³.", "Measured on GeO2 (phase not stated): density 4.228 g/cm³ (298 K).", "Measured on GeO2 (phase not stated): formation enthalpy -551 kJ/mol (298 K).", "Measured on GeO2 (phase not stated): formation enthalpy -536.8 kJ/mol, or -1.855 eV/atom (298 K).", "Measured on GeO2 (quartz type, P3121): formation enthalpy -131.7 kcal/mol.", "Measured on GeO2 (amorphous): optical gap 5.63 eV.", "Measured on GeO2 (P42/mnm): volume 9.22 Å³/atom (diffraction).", "Measured on GeO2 (P42/mnm): volume 9.26 Å³/atom (diffraction)."], "notes_on_the_results": {"notes": ["Through its 4 O, Ge shares corners with 4 Ge (Ge–O–Ge 128 to 134°).", "The crystal lies 80 meV per atom above another structure of this formula, one from the Materials Project in space group P4_2/mnm. That structure has a formation energy of −1.818 eV per atom and 9.3 Å³ per atom, and is listed with 6 atoms in its primitive cell. On its own mesh of k-points, that structure's gap is 2.5 eV in r²SCAN.", "No moments survive from a start with parallel spins.", "The band gap is indirect, from the zone-boundary point k = (0, 1, 0) to Γ. The least direct gap lies at Γ. Here k is in the reciprocal axes of the conventional cell."]}, "run_times": {"relaxation_and_ground_state": ["The learned potential PET-MAD, first guess at the structure, which DFT may not use (12 atoms): 18 s on 4 vCPUs (AMD EPYC).", "r²SCAN single point, 2 runs (12 atoms): 17 s (180 k-points) and 19 s (48 k-points, spin-polarised) on 4 vCPUs (AMD EPYC).", "r²SCAN relaxation (12 atoms, 48 k-points, 5 steps): 17 s on 4 vCPUs (AMD EPYC).", "r²SCAN single point with band energies, 2 runs (12 atoms, 48 k-points): 13 s (bands at 10 k-points) and 27 s (bands at 83 k-points) on 4 vCPUs (AMD EPYC).", "Together these used 7.4 vCPU-minutes."]}}